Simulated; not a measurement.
{"formula": "LaZn3Ga", "space_group": "I4mm", "property": "relaxed structure and formation energy", "method": {"name": "r²SCAN", "program": "dft", "known_error": "On alloys and other crystals with few anions or none in our tests, it missed measured formation enthalpies by 0.05 eV per atom and volumes by 1.5% on average. Its competing phases and elements may have used one too. Put on one zero, their energies agreed within 0.13 meV per atom in nine of ten, but about one magnetic run in fifty ended in another state."}, "notes": ["A learned potential took the relaxation's first steps, and DFT finished it. No distortion of lower symmetry was looked for, except any that an order of spins or orbitals brings, so the crystal may be unstable against one.", "The hull is built from a list of measured and predicted phases of these elements, in the same method. Most of those were relaxed by a learned potential and then loosely by DFT, which in a few left the potential's cell as it was.", "The states at the Fermi level are averaged over about 0.1 eV.", "A label such as Zn1 counts that element's sites, in the structure's order.", "The formation energy is relative to double hcp La, hcp Zn and α-Ga.", "Our list of phases has no other structure of this formula, so none was compared."], "values": {"formation_energy_eV_per_atom": -0.495, "energy_above_hull_meV_per_atom": 0, "cohesive_energy_eV_per_atom": 2.73, "band_gap_eV": 0.0, "states_at_fermi_level_per_eV_per_atom": 0.37, "unenhanced_sommerfeld_coefficient_mJ_per_K2_per_mol_of_atoms": 0.86, "density_g_per_cm3": 6.93, "volume_Å3_per_atom": 19.41, "magnetic_order": "none", "dimensions_of_bonding": 3, "is_polar": true, "nearest_neighbours_Å": {"Zn–Ga": 2.49, "Zn–Zn": 2.54, "La–Ga": 3.28}, "neighbours": {"La": "4 Ga at 3.28 Å and 12 Zn (4 at 3.30, 4 at 3.38 and 4 at 3.40 Å)", "Zn1": "1 Ga at 2.49 Å, 4 Zn at 2.54 Å and 4 La at 3.30 Å", "Zn2": "6 Zn (2 at 2.54 and 4 at 3.04 Å), 2 Ga at 2.57 Å and 4 La (2 at 3.38 and 2 at 3.40 Å) [distorted cuboctahedron]", "Ga": "5 Zn (1 at 2.49 and 4 at 2.57 Å) and 4 La at 3.28 Å"}, "lowest_mixture_of_other_formulas": [{"formula": "La2Zn5Ga3", "space_group": "Ibam", "share_of_atoms": 0.667, "formation_energy_eV_per_atom": -0.543, "structure_is_from": "Alexandria"}, {"formula": "LaZn4", "space_group": "Cmcm", "share_of_atoms": 0.333, "formation_energy_eV_per_atom": -0.372, "structure_is_from": "the Materials Project"}], "energy_above_that_mixture_meV_per_atom": -9}, "structure": {"cell": {"a": 4.304, "c": 10.478}, "sites": [["La", "2a", 0, 0, 0], ["Zn", "2a", 0, 0, 0.3779], ["Zn", "4b", 0, 0.5, 0.2492], ["Ga", "2a", 0, 0, 0.6157]], "relaxed_in": "r²SCAN", "before_relaxation": {"source": "a calculated one from the Alexandria database", "space_group": "I4mm", "cell": {"a": 4.355, "c": 10.477}, "sites": [["La", "2a", 0, 0, 0], ["Zn", "2a", 0, 0, 0.3768], ["Zn", "4b", 0, 0.5, 0.2485], ["Ga", "2a", 0, 0, 0.6145]]}}, "notes_on_the_results": {"notes": ["The relaxed crystal is itself among the listed phases, one from Alexandria.", "No lower state came from starting with parallel or opposed spins."]}, "run_times": {"relaxation_and_ground_state": ["The learned potential PET-MAD, first guess at the structure, which DFT may not use (5 atoms): 11 s on 4 vCPUs (Intel Xeon).", "r²SCAN single point, 11 runs: from 8 s (5 atoms, 432 k-points, light settings) to 24 s (10 atoms, 216 k-points, spin-polarised, light settings) on 4 vCPUs (AMD EPYC), summing to 2.3 min.", "r²SCAN single point (10 atoms, 256 k-points, spin-polarised, light settings): 13 s on 16 vCPUs (AMD EPYC).", "r²SCAN relaxation, 2 runs (5 atoms, 5 steps): 16 s (400 k-points) and 24 s (864 k-points) on 4 vCPUs (AMD EPYC).", "r²SCAN single point with band energies (5 atoms, 512 k-points, bands at 199 k-points): 26 s on 4 vCPUs (AMD EPYC).", "Together these used 18 vCPU-minutes."]}}